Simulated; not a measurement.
{"formula": "Li3Ca2IrO6", "space_group": "C2/m", "property": "relaxed structure and formation energy", "method": {"name": "r²SCAN", "program": "our DFT code", "known_error": "On oxides and halides in our tests, it missed measured formation enthalpies by 0.07 eV per atom and volumes by 1% on average. Its competing phases and elements may have used any of our builds. Put on one zero, their energies agreed within 0.13 meV per atom in nine of ten, but about one magnetic run in fifty ended in another state."}, "notes": ["The values with spin–orbit coupling rest on a further run, with no atom moved and the spins started along c. All the others leave it out. In our tests on six compounds, our DFT code and VASP differed by 0.01 eV per atom on average in the coupling's effect on the formation energy.", "The hull is built from a list of measured and predicted phases of these elements, in the same method. Most of those were relaxed by a learned potential and then loosely by DFT, which in a few left the potential's cell as it was.", "In our tests the cohesive energies of 22 transition metals missed by 0.4 eV per atom on average, and a compound carries its elements' errors in proportion.", "A label such as Li1 counts that element's sites, in the structure's order.", "The formation energy is relative to bcc Li, fcc Ca, fcc Ir and O₂ molecules.", "Our list of phases has no other structure of this formula, so none was compared.", "The magnetic orders were compared without spin–orbit coupling, which is strong on Ir, and can change which is lowest.", "r²SCAN can choose the wrong magnetic order, or give one to a crystal that really has none."], "caution": "Some of these results are doubtful; see the notes after them.", "structure": {"cell": {"a": 5.462, "b": 9.933, "c": 5.22, "beta": 108.15}, "sites": [["Li", "2a", 0, 0, 0], ["Li", "4g", 0, 0.3769, 0], ["Ca", "4h", 0, 0.1682, 0.5], ["Ir", "2d", 0, 0.5, 0.5], ["O", "4i", 0.2676, 0, 0.7376], ["O", "8j", 0.2102, 0.3587, 0.7382]], "relaxed_in": "r²SCAN", "before_relaxation": {"source": "a guess, made by putting other elements into a structure that a learned potential had relaxed, and scaling its cell", "space_group": "C2/m", "cell": {"a": 5.468, "b": 9.442, "c": 5.414, "beta": 110.16}, "sites": [["Li", "2a", 0, 0, 0], ["Li", "4g", 0, 0.338, 0], ["Ca", "4h", 0, 0.1669, 0.5], ["Ir", "2d", 0, 0.5, 0.5], ["O", "4i", 0.2585, 0, 0.73], ["O", "8j", 0.2384, 0.3401, 0.7327]]}}, "values": {"formation_energy_eV_per_atom": -2.129, "energy_above_hull_meV_per_atom": 49, "cohesive_energy_eV_per_atom": 4.88, "band_gap_eV": 0.47, "gap_is_direct": false, "least_direct_gap_eV": 0.53, "density_g_per_cm3": 4.8, "volume_Å3_per_atom": 11.21, "magnetic_order": "ferromagnetic", "kind_of_order_is_decided_in_this_method": false, "net_moment_μB_per_formula_unit": 2.0, "formation_energy_with_spin_orbit_eV_per_atom": -2.141, "band_gap_with_spin_orbit_eV": 0.49, "dimensions_of_bonding": 3, "is_polar": false, "nearest_neighbours_Å": {"Li–O": 1.97, "Ir–O": 1.99, "Ca–O": 2.31}, "neighbours": {"Li1": "6 O (4 at 2.23 and 2 at 2.29 Å) [LiO₆ octahedron, angles 78 to 102°]", "Li2": "4 O (2 at 1.97 and 2 at 2.05 Å) [LiO₄, with angles of 88, 98, 103 and 170°]", "Ca": "6 O (4 at 2.31 and 2 at 2.36 Å) [CaO₆ octahedron, angles 73 to 100°]", "Ir": "6 O (4 at 1.99 and 2 at 2.03 Å) [IrO₆ octahedron]", "O1": "3 Li (2 at 1.97 and 1 at 2.29 Å), 1 Ir at 2.03 Å and 2 Ca at 2.31 Å", "O2": "1 Ir at 1.99 Å, 2 Li at 2.05 and 2.23 Å and 2 Ca at 2.31 and 2.36 Å"}, "shortest_distances_of_other_pairs_Å": {"Li–Li": 2.45, "Li–Ir": 2.88, "Li–Ca": 3.1, "Ca–Ca": 3.18, "Ca–Ir": 3.2}, "lowest_mixture_of_other_formulas": [{"formula": "Li3IrO4", "space_group": "C2/m", "share_of_atoms": 0.667, "formation_energy_eV_per_atom": -1.658, "structure_is_from": "OQMD"}, {"formula": "CaO", "space_group": "Fm-3m", "share_of_atoms": 0.333, "formation_energy_eV_per_atom": -3.219, "structure_is_from": "the Materials Project"}], "energy_above_that_mixture_meV_per_atom": 49}, "notes_on_the_results": {"notes": ["DFT reaches this structure both by itself and after a learned potential has taken the relaxation's first steps. No distortion of lower symmetry was looked for, except any that an order of spins or orbitals brings, so the crystal may be unstable against one.", "Through its 6 O, Li1 shares edges with 4 Li, 4 Ca and 2 Ir, and corners with 4 Ca and 2 Ir. Through its 4 O, Li2 shares edges with 3 Li and 2 Ir, and corners with 8 Ca. Through its 6 O, Ca shares edges with 2 Li, 3 Ca and 3 Ir, and corners with 10 Li. Through its 6 O, Ir shares edges with 6 Li and 6 Ca, and corners with 2 Li.", "The magnetic order is undecided, since an order that lay near or below parallel spins in rougher runs has no final run on this structure.", "A distortion to a lower symmetry strains the crystal by up to 0.7% and shifts atoms by up to 0.05 Å, which is averaged out in the structure that is given. Before that averaging, Ir has 6 O (2 at 1.94 and 4 at 2.03 Å).", "The band gap is indirect, from a point near k = (0.21, 0.2, 0.22) to the zone-boundary point k = (0, 1, 0). Both edges of the gap belong to the minority spin. The least direct gap within one spin lies at a point near k = (0.28, 0.35, 0.06). Here k is in the reciprocal axes of the conventional cell.", "Without a U, the gap in r²SCAN of a compound with moments on an open d shell can be several times too narrow.", "By the formula's charges, its Ir has four 5d electrons, and in an octahedron spin–orbit coupling usually leaves such an ion with no moment (J = 0). So the real crystal may well have no moments on Ir, and no order of them. In our tests K₂OsBr₆ and Ba₂YIrO₆ kept their moments even with the coupling, though both are really non-magnetic (Warzanowski et al., doi:10.1103/PhysRevB.108.125120, 2023; and Hammerath et al., arXiv:1707.06027, 2017)."]}, "run_times": {"relaxation_and_ground_state": ["The learned potential PET-MAD, first guess at the structure, which DFT may not use (12 atoms): 9 s on 4 vCPUs (Intel Xeon).", "Our DFT code, r²SCAN single point, 8 runs (12 atoms): from 13 s (80 k-points, spin-polarised) to 31 s (160 k-points, spin-polarised, light settings) on 4 vCPUs (Intel Xeon), summing to 2.8 min.", "Our DFT code, r²SCAN single point, 12 runs (spin-polarised): from 7 s (24 atoms, 80 k-points, light settings) to 83 s (24 atoms, 384 k-points) on 16 vCPUs, summing to 5.3 min.", "Our DFT code, r²SCAN relaxation, 3 runs (spin-polarised): from 15 s (12 atoms, 5×5×5 k-mesh, 9 steps) to 2.6 min (24 atoms, 384 k-points, 17 steps) on 16 vCPUs (Intel Xeon), summing to 3.1 min.", "Our DFT code, r²SCAN single point with band energies, 3 runs (12 atoms, spin-polarised): from 9 s (120 k-points, bands at 19 k-points) to 42 s (7×7×7 k-mesh, bands at 518 k-points) on 16 vCPUs (Intel Xeon), summing to 84 s.", "Our DFT code, r²SCAN+SOC single point with band energies (12 atoms, 120 k-points, bands at 19 k-points): 39 s on 16 vCPUs (Intel Xeon).", "Together these used 3.0 vCPU-hours."]}}